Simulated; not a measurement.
{"series": "Ru(acac)3* → Ru(acac)2* + acac* (acac is acetylacetonate, C5H7O2), on the clean faces of conductors", "what_changes": "the face", "about": "These values are gathered from the members' own records, and the series may have further members that aren't given here. A pair of members is compared in the methods that have both. The methods disagree on it if two put it in opposite orders, each by more than any stated margin, and it's otherwise too close to tell if one is within that margin. Signs are counted likewise. A percentage is null where the mean size is within the margin. Agreement between methods doesn't show that they're right.", "quantities": [{"quantity": "the reaction's energy, in eV", "methods_and_checks": ["Plane-wave PAW DFT. rev-vdW-DF2 made the structures and vibrations, from starts that learned potentials proposed, and r²SCAN+rVV10, optB88-vdW and RPBE are single points on those structures. optB88-vdW is close kin to rev-vdW-DF2, so their agreement shows little, and RPBE has no dispersion, so it binds large fragments too weakly. A star marks what is adsorbed. Each fragment is alone in its cell on a clean face, where a film that grows is crowded and rough. Energies are electronic, with no zero-point energy unless they say so. Against 9 binding energies of H, O and small molecules on Ru, Rh and Ir, derived from measurements, the mean absolute error was 0.33 eV (29% of the mean size) in rev-vdW-DF2, 0.49 (43%) in r²SCAN+rVV10, 0.33 (29%) in optB88-vdW and 0.29 (25%) in RPBE. In rev-vdW-DF2, all of them were too strong. RPBE's error is mostly that of NH₃ and two alkanes, which it binds too weakly or not at all. In rev-vdW-DF2, 7 differences between them of over 0.2 eV (0.61 on average) were 25% off, and 100% had the right sign. So rev-vdW-DF2 missed our pass mark (0.2 eV and 25%, with differences under 50% off and 85% right in sign). Trends between faces are barely tested. No measured case had a halogen, a precursor or a large ligand, or was on Mo or a compound. In all 26 whole reactions that were checked against tabulated enthalpies (of metal halides, carbonyls and RuO₄), all four methods put the way from the gaseous precursor to the film too far uphill, by a mean 1.6 to 1.9 eV a molecule (47% to 57% of the mean size). Their spread doesn't show this error, and how it's shared among the steps is unknown."], "members": [{"member": "CsCl-type RuSi(110)", "note": "Ru(acac)3* is taken as it lands from the gas, with no full bond from its Ru to the slab. A form with one may be much lower, and may be the one in which it lands on another face.", "rev-vdW-DF2": -1.48, "r²SCAN+rVV10": -1.52, "optB88-vdW": -1.39, "RPBE": -1.03}, {"member": "Ru(0001)", "note": "Ru(acac)3* is taken as it lands from the gas, with no full bond from its Ru to the slab. A form with one may be much lower, and may be the one in which it lands on another face. ", "rev-vdW-DF2": -1.77, "r²SCAN+rVV10": -1.97, "optB88-vdW": -1.48, "RPBE": -0.64}, {"member": "Ru(10-11)", "rev-vdW-DF2": -0.85, "r²SCAN+rVV10": -0.81, "optB88-vdW": -0.61, "RPBE": -0.41}, {"member": "Ru(10-15)", "rev-vdW-DF2": -1.84, "r²SCAN+rVV10": -1.89, "optB88-vdW": -1.61, "RPBE": -1.93}, {"member": "RuAl(100)", "note": "Ru(acac)3* is taken as it lands from the gas, with no full bond from its Ru to the slab. A form with one may be much lower, and may be the one in which it lands on another face.", "r²SCAN+rVV10": -4.04, "optB88-vdW": -4.34, "RPBE": -3.95}, {"member": "RuAl(110)", "rev-vdW-DF2": -1.2, "r²SCAN+rVV10": -1.26, "optB88-vdW": -0.9, "RPBE": -0.43}]}, {"quantity": "the barrier, as the rise from the reactants to the highest of them, the top and the products, in eV", "methods_and_checks": ["Plane-wave PAW DFT. rev-vdW-DF2 made the structures and vibrations, from starts that learned potentials proposed, and r²SCAN+rVV10, optB88-vdW and RPBE are single points on those structures. optB88-vdW is close kin to rev-vdW-DF2, so their agreement shows little, and RPBE has no dispersion, so it binds large fragments too weakly. A star marks what is adsorbed. Each fragment is alone in its cell on a clean face, where a film that grows is crowded and rough. Energies are electronic, with no zero-point energy unless they say so. Against 15 barriers of small molecules on Ru, Rh, Ir and NiAl, derived from measurements (three are those of functionals that match molecular beams, one of them RPBE), the mean absolute error was 0.41 eV (46% of the mean size) in rev-vdW-DF2, 0.50 (55%) in r²SCAN+rVV10, 0.35 (39%) in optB88-vdW and 0.16 (18%) in RPBE. On average rev-vdW-DF2 put the 7 from the gas 0.56 eV (77%) too low, the 5 splittings on the surface 0.29 eV (31%) too low and the 3 recombinations 0.28 eV (22%) too high. In rev-vdW-DF2, 29 differences between them of over 0.2 eV (0.87 on average) were 58% off, and 86% had the right sign. So rev-vdW-DF2 missed our pass mark (0.2 eV and 25%, with differences under 50% off and 85% right in sign). RPBE met it. Trends between faces are barely tested. No measured case had a halogen, a precursor or a large ligand, or was on Mo or a silicide. In all 26 whole reactions that were checked against tabulated enthalpies (of metal halides, carbonyls and RuO₄), all four methods put the way from the gaseous precursor to the film too far uphill, by a mean 1.6 to 1.9 eV a molecule (47% to 57% of the mean size). Their spread doesn't show this error, and how it's shared among the steps is unknown."], "members": [{"member": "CsCl-type RuSi(110)", "note": "The reactants are still whole on both sides of this saddle, so it only changes how they're bound. Ru(acac)3* is taken as it lands from the gas, with no full bond from its Ru to the slab. A form with one may be much lower, and may be the one in which it lands on another face.", "rev-vdW-DF2": 0.45, "r²SCAN+rVV10": 0.36, "optB88-vdW": 0.41, "RPBE": 0.47}, {"member": "Ru(0001)", "note": "The reactants are still whole on both sides of this saddle, so it only changes how they're bound. Ru(acac)3* is taken as it lands from the gas, with no full bond from its Ru to the slab. A form with one may be much lower, and may be the one in which it lands on another face. ", "rev-vdW-DF2": 0.41, "r²SCAN+rVV10": 0.45, "optB88-vdW": 0.37, "RPBE": 0.32}, {"member": "Ru(10-11)", "rev-vdW-DF2": 0.5, "r²SCAN+rVV10": 0.67, "optB88-vdW": 0.43, "RPBE": 0.28}, {"member": "Ru(10-15)", "rev-vdW-DF2": 0.64, "r²SCAN+rVV10": 0.67, "optB88-vdW": 0.75, "RPBE": 0.97}, {"member": "RuAl(100)", "note": "On the lowest proposed path DFT couldn't converge this step's saddle, so the barrier is only an estimate, which may be too high or too low. Ru(acac)3* is taken as it lands from the gas, with no full bond from its Ru to the slab. A form with one may be much lower, and may be the one in which it lands on another face. ", "r²SCAN+rVV10": 0.48, "optB88-vdW": 0.52, "RPBE": 0.76}, {"member": "RuAl(110)", "rev-vdW-DF2": 0.38, "r²SCAN+rVV10": 0.37, "optB88-vdW": 0.5, "RPBE": 0.23}]}]}